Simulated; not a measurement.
{"formula": "HgIn2Se4", "space_group": "I-4", "property": "spin–orbit splittings at the band edges", "method": {"name": "r²SCAN with spin–orbit coupling", "program": "dft", "known_error": "In our tests on 11 semiconductors with no atom heavier than tellurium, r²SCAN's split-off energies were typically 5% under the measured ones (in Carrier and Wei, arXiv:cond-mat/0403409), while its gaps are usually too narrow, and its spin splittings have had only one test against measurement (Sakano et al., arXiv:1205.3005)."}, "notes": ["The bands, and so the gap, were made self-consistent with spin–orbit coupling, with no atom moved.", "The remaining notes are on the crystal's structure and ground state.", "Without spin–orbit coupling, a narrow gap in r²SCAN+rVV10 of a compound of Sb, Te, Hg or Tl can be too wide as well as too narrow.", "With spin–orbit coupling a gap in r²SCAN+rVV10 is usually too narrow, so it needn't be nearer the real one than the gap without."], "structure": {"cell": {"a": 5.877, "c": 11.575}, "sites": [["Hg", "2a", 0, 0, 0], ["In", "2b", 0, 0, 0.5], ["In", "2c", 0, 0.5, 0.25], ["Se", "8g", 0.2217, 0.2674, 0.639]], "relaxed_in": "r²SCAN+rVV10", "starting_structure": "a measured one from the Crystallography Open Database"}, "values": {"r²SCAN_gap_without_the_coupling_eV": 1.04, "r²SCAN_gap_with_the_coupling_eV": 0.92, "valence_top_at": "Γ", "conduction_bottom_at": "Γ", "valence_split_off_energy_eV": 0.35, "valence_spin_splitting_meV": 0, "valence_spin_splitting_coefficient_α_eV_Å": "under 0.05", "conduction_spin_splitting_meV": 0, "conduction_spin_splitting_coefficient_α_eV_Å": "under 0.05"}, "measured": ["Measured: band gap 1.58 eV (experimental column of Table 2).", "Measured: band gap 1.45 eV."], "ground_state": {"method": "r²SCAN+rVV10", "program": "dft", "energy_above_hull_meV_per_atom": 0, "magnetic_order": "none"}, "notes_on_the_results": {"notes": ["Without the coupling, the valence edge at Γ has three levels within 195 meV. With it, the second pair of levels there lies 105 meV lower than the first, and the third 446 meV lower. That fits one threefold level which the crystal field has split, with a split-off energy of 354 meV, though the levels' orbitals weren't examined.", "Without the coupling, the conduction edge isn't a threefold level that lies clear of the other bands, so it gets no split-off energy.", "Spins at the valence edge: the band's two branches lie within 1 meV of each other. Near Γ they have no splitting that is linear in k, or one with a coefficient under 0.05 eV Å.", "Spins at the conduction edge: the band's two branches lie within 1 meV of each other. Near Γ they have no splitting that is linear in k, or one with a coefficient under 0.05 eV Å."]}, "run_times": {"this_property": ["r²SCAN single point, 2 runs (7 atoms): 7 s (4×4×4 k-mesh) and 12 s (200 k-points) on 4 vCPUs (Intel Xeon).", "r²SCAN single point with band energies, 2 runs (7 atoms, 4×4×4 k-mesh): 7 s (bands at 3 k-points) and 15 s (bands at 62 k-points) on 4 vCPUs (Intel Xeon).", "r²SCAN+SOC single point with band energies (7 atoms, 4×4×4 k-mesh, with a search for the band edges over many further k-points): 13 s on 16 vCPUs (AMD EPYC).", "Together these used 6.2 vCPU-minutes."]}}